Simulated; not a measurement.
{"material": "amorphous Hf₉₁Sc₉ oxynitride with 44% N", "family": "amorphous high-κ oxides", "design": {"base": "Hf", "second": "Sc", "second_percent": 9, "third": null, "third_percent": 0, "fourth": null, "fourth_percent": 0, "nitrogen": 44}, "nominal_atomic_percent": {"Hf": 34.97, "N": 27.09, "O": 34.48, "Sc": 3.46}, "method": "One cell of this glass, which learned potentials quenched from the melt and DFT then relaxed. One cell's values scatter about the glass's. Springs kept the hot anions from pairing. So fast a quench leaves more disorder than a real glass has, and the composition may really crystallise or unmix. VASP then calculated the cells in r²SCAN+rVV10 at one k-point, without spin. A cell counts as relaxed if no force is over 0.15 eV/Å. A learned potential proposes how the ions follow a strain or a field, and directions in which it slides are pinned. That can leave one cell's modulus a fifth too high. The moduli are Voigt's averages, an upper bound. Neighbours are counted within 1.32 times the cation's usual distance to its three nearest anions, and their means are over the cations. The mean bond length averages each kind of bond's median. The formation energy is from the elements' crystals and molecules, whose runs had their own cutoff and k-meshes, with no correction. The electrons' responses are plain r²SCAN's. The spectrum is of independent electrons on a finer mesh, with the empty bands raised by HSE06's shift. Tauc's line is fitted where α is 30,000 to 200,000 per cm, and no gap is given where it ends well below the cells' lowest transitions. The index is at 633 nm, from ε∞ in a finite field, with that spectrum's dispersion.", "check_against_measurements": {"summary": "Against measurements on dense films and bulk glasses of oxides and oxynitrides, this method's mean error, and its root-mean-square error in a change, were: density 1% low and 5% (45 cases); Young's modulus 18% low and 21% (29 cases); index 1% high and 3% (34 cases); dielectric constant κ 3% low and 37% (76 cases); Tauc gap 13% low and 23% (31 cases, and 1 with no value). Over amorphous materials of all sorts, they were 1% high and 2% for 50 bond lengths, and 1% high and 13% for 53 coordination numbers. No formation energy or thermal conductivity was compared.", "properties": {"density": {"bar": "met", "least_change_taken_as_resolved": "12%"}, "Young's modulus": {"bar": "missed, with an error in a change of 21% (23% among films), against a bar of 11% and 64% for predicting no change", "least_change_taken_as_resolved": "26%"}, "refractive index": {"bar": "missed, with an error in a change of 4.1% among films, against a bar of 3.5% and 19% for predicting no change", "least_change_taken_as_resolved": "7%"}, "dielectric constant κ": {"bar": "missed, with an error in a change of 37% (45% among films), against a bar of 15% and 90% for predicting no change", "least_change_taken_as_resolved": "57%"}, "Tauc gap": {"bar": "missed, with an error in a change of 23%, against a bar of 9% and 39% for predicting no change", "least_change_taken_as_resolved": "26%"}, "mean bond length": {"bar": "missed, with an error in a change of 2.7% among films, against a bar of 2% and 22% for predicting no change", "least_change_taken_as_resolved": "4%"}, "mean coordination number": {"bar": "missed, with an error in a change of 13% (15% among films), against a bar of 10% and 69% for predicting no change", "least_change_taken_as_resolved": "17%"}}}, "atoms_in_the_cell": {"Hf": 36, "N": 28, "O": 36, "Sc": 4}, "density_g_per_cm3": 9.509, "youngs_modulus_gpa": 146.856, "mean_coordination": 5.925, "mean_bond_length_angstrom": 2.142, "formation_energy_ev_per_atom": -2.818, "static_dielectric_constant": 23.146, "refractive_index": 2.446, "tauc_gap_ev": 3.163, "bulk_modulus_gpa": 126.936, "shear_modulus_gpa": 56.173, "electronic_dielectric_constant": 5.618, "hse06_gap_between_levels_at_gamma_ev": 3.063, "failures": [], "structure_from_the_learned_potential": {"cubic_cell_side_angstrom": 10.967, "positions_angstrom": {"Hf": [[5.416, 6.081, 6.355], [4.5, 0.792, 2.766], [0.529, 2.183, 7.671], [2.845, 9.042, 1.79], [2.531, 7.631, 4.776], [5.419, 0.531, 5.667], [3.019, 1.661, 0.205], [3.695, 3.261, 5.404], [8.492, 6.861, 3.61], [5.677, 3.295, 0.87], [8.459, 7.278, 7.824], [10.449, 10.055, 2.919], [3.4, 6.009, 10.598], [6.713, 3.769, 4.122], [8.563, 9.272, 10.675], [0.903, 7.817, 9.665], [5.695, 9.233, 7.865], [0.033, 9.926, 7.524], [5.851, 0.056, 10.523], [9.749, 1.602, 4.952], [5.383, 8.421, 3.703], [0.027, 0.453, 10.58], [8.316, 3.144, 9.72], [8.226, 0.447, 8.131], [10.622, 7.549, 5.803], [3.403, 0.536, 8.226], [8.114, 9.662, 5.165], [6.075, 7.278, 0.656], [0.686, 3.775, 10.71], [9.381, 6.025, 10.632], [9.214, 4.048, 2.262], [0.627, 4.548, 4.992], [3.436, 4.858, 2.51], [1.623, 2.192, 2.967], [2.357, 10.656, 5.319], [7.473, 10.942, 2.201]], "N": [[3.469, 10.884, 1.137], [9.173, 8.967, 6.734], [2.212, 3.893, 3.982], [4.163, 4.666, 7.042], [3.121, 1.338, 4.309], [6.417, 7.358, 7.582], [6.009, 10.444, 3.804], [4.417, 7.368, 5.192], [4.085, 10.258, 6.562], [10.698, 7.637, 8.069], [6.092, 1.187, 1.416], [4.61, 1.682, 9.852], [1.601, 0.462, 7.116], [1.866, 4.79, 1.163], [4.898, 5.305, 1.07], [6.888, 9.453, 0.94], [3.772, 2.695, 1.861], [9.615, 3.96, 0.226], [7.291, 3.541, 2.112], [7.117, 9.84, 9.191], [9.934, 0.713, 6.803], [8.808, 0.188, 3.839], [6.904, 10.689, 6.684], [9.603, 8.534, 4.024], [0.994, 1.881, 0.933], [9.583, 10.654, 1.08], [1.132, 8.978, 5.793], [3.257, 9.379, 3.777]], "O": [[7.545, 1.271, 10.009], [7.781, 7.278, 10.347], [0.741, 3.982, 8.707], [6.792, 4.721, 5.96], [8.077, 2.625, 5.129], [9.411, 6.092, 1.788], [5.482, 2.201, 4.462], [0.876, 8.788, 2.229], [1.89, 3.322, 6.494], [4.631, 8.128, 1.825], [2.221, 7.546, 0.448], [10.385, 3.368, 6.192], [10.213, 1.952, 9.456], [2.449, 6.746, 8.868], [4.804, 4.641, 4.205], [6.797, 6.994, 2.579], [0.584, 0.555, 3.92], [3.298, 4.223, 9.609], [1.099, 9.876, 9.567], [10.619, 3.057, 3.486], [6.433, 3.837, 10.009], [4.855, 7.249, 10.109], [0.374, 5.9, 10.495], [9.672, 10.382, 9.234], [2.495, 6.677, 3.02], [10.179, 7.994, 10.96], [7.998, 2.588, 7.829], [4.414, 10.043, 9.266], [10.876, 6.182, 3.998], [8.709, 5.156, 8.795], [4.466, 1.942, 7.053], [7.108, 7.948, 4.825], [9.068, 6.203, 6.238], [1.852, 1.542, 9.415], [1.426, 6.121, 6.057], [8.509, 4.909, 4.018]], "Sc": [[0.796, 6.624, 1.784], [4.88, 3.406, 8.632], [8.542, 4.161, 6.649], [2.262, 5.052, 7.803]]}}, "structure_relaxed_by_dft": {"cubic_cell_side_angstrom": 10.977, "positions_angstrom": {"Hf": [[5.438, 6.103, 6.317], [4.478, 0.772, 2.781], [0.53, 2.207, 7.675], [2.84, 9.044, 1.806], [2.512, 7.63, 4.767], [5.43, 0.543, 5.689], [3.005, 1.692, 0.215], [3.712, 3.274, 5.406], [8.507, 6.812, 3.61], [5.688, 3.299, 0.849], [8.451, 7.261, 7.858], [10.462, 10.051, 2.962], [3.394, 6.025, 10.594], [6.72, 3.758, 4.103], [8.614, 9.276, 10.677], [0.907, 7.845, 9.694], [5.688, 9.228, 7.896], [0.028, 9.934, 7.537], [5.898, 0.072, 10.523], [9.749, 1.587, 4.966], [5.394, 8.391, 3.69], [0.015, 0.48, 10.604], [8.33, 3.176, 9.7], [8.231, 0.461, 8.124], [10.617, 7.542, 5.81], [3.405, 0.547, 8.259], [8.081, 9.615, 5.163], [6.091, 7.296, 0.631], [0.695, 3.784, 10.677], [9.416, 6.031, 10.643], [9.243, 4.016, 2.24], [0.628, 4.537, 4.988], [3.435, 4.855, 2.502], [1.622, 2.163, 2.99], [2.357, 10.662, 5.357], [7.476, 10.931, 2.224]], "N": [[3.342, 10.941, 1.215], [9.171, 8.966, 6.733], [2.225, 3.879, 3.988], [4.181, 4.687, 7.034], [3.144, 1.328, 4.341], [6.422, 7.354, 7.59], [6.03, 10.424, 3.829], [4.399, 7.39, 5.194], [4.084, 10.294, 6.607], [10.667, 7.664, 8.12], [6.1, 1.17, 1.431], [4.617, 1.702, 9.882], [1.592, 0.454, 7.154], [1.864, 4.818, 1.155], [4.898, 5.314, 1.049], [6.927, 9.467, 0.918], [3.794, 2.695, 1.872], [9.631, 3.976, 0.203], [7.312, 3.532, 2.09], [7.135, 9.836, 9.197], [9.957, 0.734, 6.839], [8.831, 0.15, 3.881], [6.907, 10.681, 6.694], [9.573, 8.51, 4.023], [0.975, 1.927, 0.946], [9.619, 10.648, 1.102], [1.11, 8.988, 5.792], [3.275, 9.384, 3.789]], "O": [[7.549, 1.293, 10.002], [7.821, 7.295, 10.327], [0.706, 4.027, 8.677], [6.819, 4.746, 5.919], [8.064, 2.594, 5.127], [9.418, 6.067, 1.786], [5.48, 2.215, 4.486], [0.882, 8.767, 2.295], [1.898, 3.342, 6.499], [4.659, 8.19, 1.786], [2.224, 7.562, 0.443], [10.397, 3.365, 6.182], [10.225, 1.99, 9.474], [2.435, 6.769, 8.87], [4.82, 4.654, 4.193], [6.82, 6.986, 2.545], [0.589, 0.549, 3.95], [3.269, 4.24, 9.593], [1.103, 9.909, 9.586], [10.65, 3.047, 3.508], [6.432, 3.844, 9.998], [4.862, 7.26, 10.096], [0.392, 5.903, 10.49], [9.68, 10.428, 9.257], [2.524, 6.683, 3.005], [10.223, 7.986, 0.048], [8.02, 2.591, 7.814], [4.43, 10.082, 9.308], [10.895, 6.188, 3.988], [8.715, 5.169, 8.791], [4.461, 1.953, 7.079], [7.089, 7.865, 4.819], [9.082, 6.195, 6.242], [1.841, 1.614, 9.421], [1.404, 6.134, 6.061], [8.557, 4.85, 4.018]], "Sc": [[0.788, 6.625, 1.781], [4.875, 3.421, 8.632], [8.553, 4.161, 6.614], [2.252, 5.08, 7.793]]}}, "run_times": ["melt and quench on the learned potential PET-MAD-S 1.6 (with VASP's single points, to correct its pressure), 6 runs (99 to 104 atoms): 7,464 to 16,432 s each on 4 vCPUs (AMD EPYC).", "r²SCAN+rVV10 relaxation in VASP, 6 runs (99 to 104 atoms): 815 to 1,812 s each on 16 vCPUs (AMD EPYC, Intel Xeon).", "r²SCAN response to a field in VASP, 4 runs (99 to 104 atoms): 2,470 to 3,361 s each on 16 vCPUs (AMD EPYC).", "r²SCAN+rVV10 force constants in VASP, 4 runs (99 to 104 atoms): 799 to 1,242 s each on 16 vCPUs (AMD EPYC).", "r²SCAN+rVV10 elastic constants in VASP, 6 runs (99 to 104 atoms): 1,157 to 3,549 s each on 16 vCPUs (AMD EPYC, Intel Xeon).", "HSE06 levels in VASP, 4 runs (99 to 104 atoms): 337 to 541 s each on 16 vCPUs (AMD EPYC).", "r²SCAN optical spectrum in VASP, 4 runs (99 to 104 atoms): 755 to 1,254 s each on 16 vCPUs (AMD EPYC, Intel Xeon)."]}